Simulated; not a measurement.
{"formula": "CaPt2B2C", "space_group": "I4/mmm", "property": "orbital make-up of the electronic states", "method": {"name": "r²SCAN, with Löwdin's projections of the states", "program": "our DFT code", "known_error": "In our tests on 61 crystals, our DFT code and VASP agreed within 0.05 eV on a centre and 1 point on a share nine times in ten, but another choice of orbitals often changes a share by 10 to 60% of itself, and typically moves a centre by 0.1 eV, or by 0.3 for an early metal's d and 0.7 for a metal's p."}, "notes": ["Our DFT code projects the states on free atoms' orbitals, made orthogonal by Löwdin's method, and our own script averages over energy, so counts and shares are approximate.", "A shell's centre is the mean energy of the middle 80% of its filled states, over all its element's atoms, and its marks are the means around their 10% and 90% points. Its count includes its share of the bonds, so a formally empty shell has one too.", "Energies are from the Fermi level, and states are counted down to −12 eV, or −17 for B 2p and C 2p. A shell may have gaps between its marks, so its centre is a mean and needn't be a level. Weight in a distant band can pull a mark far out, and the centre too.", "Densities of states are of both spins, and are converged to about 5%, except beside narrow peaks and in dips. Those at the Fermi level are averaged over about 0.1 eV, so beside a steep edge they take in its tail.", "The rest of the states lies in shells that aren't named, such as most elements' outer s, or in no orbital, as between the atoms. Most metals' empty p shells aren't projected on, so their neighbours' counts and shares take in part of that weight.", "The empty d shell of Ca is projected on for the shares, and not for the counts.", "The d shell of Ca is wide enough to take in part of the neighbours' states, so its weight at the Fermi level can be too high.", "These states are calculated without spin–orbit coupling, which would split Pt 5d."], "values": {"filled_shells": {"Pt 5d": {"electrons_per_atom": 8.9, "centre_eV": -4.36, "lower_mark_eV": -7.2, "upper_mark_eV": -2.0}, "B 2p": {"electrons_per_atom": 2.6, "centre_eV": -5.55, "lower_mark_eV": -9.7, "upper_mark_eV": -2.1}, "C 2p": {"electrons_per_atom": 3.6, "centre_eV": -4.0, "lower_mark_eV": -9.2, "upper_mark_eV": -1.1}}, "states_at_the_fermi_level_per_eV_per_atom": 0.13, "mean_states_per_eV_per_atom_in_ranges_from_the_fermi_level": {"−1.5 to 0 eV": 0.26, "−0.3 to 0 eV": 0.16, "0 to 0.3 eV": 0.12, "0 to 1.5 eV": 0.27}, "shares_at_the_fermi_level_percent": {"Pt 5d": 34, "B 2p": 19, "Ca 3d": 13, "C 2p": 9, "the rest": 24}, "states_at_the_fermi_level_per_eV_per_atom_of_its_element": {"Ca 3d": 0.096, "Pt 5d": 0.13, "B 2p": 0.073, "C 2p": 0.07}}, "structure": {"cell": {"a": 3.824, "c": 10.606}, "sites": [["Ca", "2a", 0, 0, 0], ["Pt", "4d", 0, 0.5, 0.25], ["B", "4e", 0, 0, 0.362], ["C", "2b", 0, 0, 0.5]], "relaxed_in": "r²SCAN", "starting_structure": "a calculated one from the Alexandria database"}, "ground_state": {"method": "r²SCAN", "program": "our DFT code", "energy_above_hull_meV_per_atom": 24, "magnetic_order": "none"}, "notes_on_the_results": {"notes": ["Within 1.5 eV of the Fermi level the density of states, per eV and atom and averaged over about 0.1 eV, is highest (0.60) at the lower end of that range. Within 1.5 eV of the Fermi level it is lowest (0.11) at +0.15 eV."]}, "run_times": {"this_property": ["Our DFT code, r²SCAN single point with density of states, 2 runs (6 atoms, 10×10×10 k-mesh, 18×18×18 k-mesh for the density of states): 9 to 10 s each on 16 vCPUs (AMD EPYC).", "Of these, the runs added for the analysis of the shells (methods run: r²SCAN) used 2.4 vCPU-minutes.", "Of these, the runs added for the analysis of the Fermi level (methods run: r²SCAN) used 2.7 vCPU-minutes.", "A calculation may also rest on runs that weren't added for it."]}}